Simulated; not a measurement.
{"formula": "Fr2KCrH6", "space_group": "Fm-3m", "property": "relaxed structure and formation energy", "method": {"name": "r²SCAN", "program": "dft", "known_error": "On compounds other than oxides and halides in our tests, it missed measured formation enthalpies by 0.06 eV per atom and volumes by 1.6% on average."}, "notes": ["DFT took every step of the relaxation. No distortion of lower symmetry was looked for, except any that an order of spins or orbitals brings, so the crystal may be unstable against one.", "The values with spin–orbit coupling rest on a further run, with no atom moved and the spins started along c. All the others leave it out.", "The hull is built from a list of measured and predicted phases of these elements, in the same method. Most of those were relaxed by a learned potential and then loosely by DFT, which in a few left the potential's cell as it was.", "The formation energy leaves out zero-point energy, which matters with so much hydrogen.", "Our list of phases has no other structure of this formula, so none was compared.", "Nearly all the compounds of Fr from which the hull is built are copies of like elements' compounds, so a missing competing phase is likelier than usual.", "Francium has no stable isotope, so this crystal is radioactive.", "Its gap is called direct or indirect in the zone of the magnetic cell, which is twice as large as the crystal's primitive cell and folds its bands.", "r²SCAN can choose the wrong magnetic order, or give one to a crystal that really has none."], "caution": "Some of these results are doubtful; see the notes after them.", "values": {"formation_energy_eV_per_atom": -0.266, "energy_above_hull_meV_per_atom": 0, "band_gap_eV": 3.31, "gap_is_direct": false, "least_direct_gap_eV": 3.34, "density_g_per_cm3": 4.87, "volume_Å3_per_atom": 18.52, "magnetic_order": "antiferromagnetic", "kind_of_order_is_decided_in_this_method": true, "net_moment_μB_per_formula_unit": 0.0, "formation_energy_with_spin_orbit_eV_per_atom": -0.268, "band_gap_with_spin_orbit_eV": 3.3, "dimensions_of_bonding": 3, "is_polar": false, "nearest_neighbours_Å": {"Cr–H": 1.77, "K–H": 2.76, "Fr–H": 3.24}, "neighbours": {"Fr": "12 H at 3.24 Å [distorted FrH₁₂ cuboctahedron]", "K": "6 H at 2.76 Å [KH₆ octahedron]", "Cr": "6 H at 1.77 Å [CrH₆ octahedron]", "H": "1 Cr at 1.77 Å, 1 K at 2.76 Å and 4 Fr at 3.24 Å"}, "shortest_distances_of_other_pairs_Å": {"Fr–K": 3.92, "Fr–Cr": 3.92}, "lowest_mixture_of_other_formulas": [{"formula": "Fr3CrH6", "space_group": "Fm-3m", "share_of_atoms": 0.667, "formation_energy_eV_per_atom": -0.234, "structure_is_by_analogy": true}, {"formula": "K3CrH6", "space_group": "Fm-3m", "share_of_atoms": 0.333, "formation_energy_eV_per_atom": -0.296, "structure_is_from": "Alexandria"}], "energy_above_that_mixture_meV_per_atom": -11}, "structure": {"cell": {"a": 9.049}, "sites": [["Fr", "8c", 0.25, 0.25, 0.25], ["K", "4a", 0, 0, 0], ["Cr", "4b", 0.5, 0.5, 0.5], ["H", "24e", 0.3045, 0, 0]], "relaxed_in": "r²SCAN", "before_relaxation": {"source": "a guess, made by putting other elements into another crystal's structure, with its cell estimated from like compounds, by learned potentials and a fit to DFT's volumes", "space_group": "Fm-3m", "cell": {"a": 9.09}, "sites": [["Fr", "8c", 0.25, 0.25, 0.25], ["K", "4a", 0, 0, 0], ["Cr", "4b", 0.5, 0.5, 0.5], ["H", "24e", 0.3047, 0, 0]]}}, "notes_on_the_results": {"notes": ["The lowest orders that were compared lie within 1 meV per magnetic atom of each other, so in this method the crystal would order only below about 10 K, if at all, unless other pairs of spins couple more strongly.", "The formation energy is relative to bcc Fr (a calculated form, as the solid has never been made), bcc K, antiferromagnetic bcc Cr and H₂ molecules.", "The relaxed crystal is itself among the listed phases, one built by analogy with a form of Cs₂KCrH₆.", "Without a U, the gap in r²SCAN of a compound with moments on an open d shell can be several times too narrow."]}, "run_times": {"relaxation_and_ground_state": ["r²SCAN single point, 6 runs: from 3 s (10 atoms, 4×4×4 k-mesh, light settings) to 14 s (10 atoms, 4×4×4 k-mesh, spin-polarised) on 4 vCPUs, summing to 52 s.", "r²SCAN single point (20 atoms, 108 k-points, spin-polarised): 24 s on 16 vCPUs (Intel Xeon).", "r²SCAN relaxation (10 atoms, 4×4×4 k-mesh, spin-polarised, 4 steps): 61 s on 4 vCPUs (Intel Xeon).", "r²SCAN single point with band energies, 2 runs (20 atoms, 108 k-points, spin-polarised): 21 s (bands at 20 k-points) and 35 s (bands at 40 k-points) on 16 vCPUs (Intel Xeon).", "r²SCAN single point with band energies (20 atoms, 25 k-points, bands at 9 k-points, spin-polarised): 17 s on 4 vCPUs (AMD EPYC).", "r²SCAN+SOC single point with band energies (20 atoms, 25 k-points, bands at 9 k-points): 1.9 min on 16 vCPUs (Intel Xeon).", "Together these used 61 vCPU-minutes."]}}